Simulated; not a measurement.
{"formula": "Zn3BeTe4", "space_group": "P-43m", "property": "point defect", "of": {"defect": "Te on Zn's site"}, "method": {"name": "r²SCAN+rVV10 supercell at one k-point, searched from several starting structures in PBEsol, corrected for its size, and set against HSE06's band edges", "program": "VASP 6.6.1, with our DFT code for the band edges and the permittivity, and pydefect 0.10.1 for the correction"}, "notes": ["Charges from +4 to −2 were calculated, in a supercell of 48 atoms whose images lie 10.3 Å apart. There, at one mean-value k-point, away from Γ, VASP relaxed 26 defect structures with PBEsol, and then, with r²SCAN+rVV10, the best at each charge that the defect held. A relaxation stops, often at its first step in the second functional, once it is predicted to gain under 4 meV more in the first or 8 meV in the second, and that gain is counted. One that runs out of steps may have up to 50 meV left. The size correction (after Kumagai and Oba) uses a static permittivity of 9.8.", "The remaining notes are on the crystal's structure and ground state.", "The gap in r²SCAN+rVV10 is typically 20 to 30% too narrow, by our tests.", "With spin–orbit coupling a gap in r²SCAN+rVV10 is usually too narrow, so it needn't be nearer the real one than the gap without."], "caution": "Some of these results are doubtful; see the notes after them.", "values": {"host_band_gap_eV": 2.78, "stable_charges": [2, 1, 0, -1, -2], "transition_levels": [{"charges": "+2/+1", "above_valence_band_eV": 0.23, "below_conduction_band_eV": 2.55}, {"charges": "+1/0", "above_valence_band_eV": 0.56, "below_conduction_band_eV": 2.21}, {"charges": "0/-1", "above_valence_band_eV": 1.47, "below_conduction_band_eV": 1.31}, {"charges": "-1/-2", "above_valence_band_eV": 1.49, "below_conduction_band_eV": 1.29}], "formation_energy_with_fermi_level_at_valence_band_top_eV": {"+3": 2.23, "+2": 1.29, "+1": 1.52, "0": 2.08, "-1": 3.55, "-2": 5.04}, "formation_energy_with_fermi_level_in_mid_gap_eV": 2.08, "growth_for_these_energies": {"favours_the_defect": "most", "chemical_potentials_from_elements_at_0_K_eV": {"Te": 0.0, "Zn": -1.07}, "in_equilibrium_with": ["the phases into which the crystal would decompose, in its place", "elemental Te", "solid ZnTe from the Materials Project"]}, "opposite_growth": {"chemical_potentials_from_elements_at_0_K_eV": {"Te": -0.92, "Zn": -0.15}, "in_equilibrium_with": ["the phases into which the crystal would decompose, in its place", "elemental Be", "solid BeTe from the Materials Project", "solid ZnTe from the Materials Project"], "adds_to_formation_energy_eV": 1.84}, "unpaired_electrons": {"+2": 0, "+1": 1, "0": 0, "-1": 1, "-2": 0}, "capture_of_a_carrier": {"charge_before": -1, "captures": "hole", "zero_phonon_line_eV": 1.47, "relaxation_energy_eV": 0.79, "mean_phonon_energy_meV": 12, "huang_rhys_factor": 66.0, "classical_barrier_to_nonradiative_capture_eV": 0.15, "emission_peak_if_radiative_eV": 0.68, "emission_width_at_300_K_eV": 0.48}}, "structure": {"cell": {"a": 5.972}, "sites": [["Zn", "3c", 0, 0.5, 0.5], ["Be", "1a", 0, 0, 0], ["Te", "4e", 0.2393, 0.2393, 0.2393]], "relaxed_in": "r²SCAN+rVV10", "starting_structure": "a calculated one, made by putting other elements into a structure from the Materials Project or the Crystallography Open Database and relaxing it with the learned potential PET-OMat"}, "ground_state": {"method": "r²SCAN+rVV10", "program": "our DFT code", "energy_above_hull_meV_per_atom": 12, "magnetic_order": "none"}, "notes_on_the_results": {"notes": ["Aligned by the mean electrostatic potential, HSE06's valence-band top lies 0.26 eV below r²SCAN+rVV10's, and its conduction-band bottom 0.24 eV above r²SCAN+rVV10's, whose gap is 2.28 eV with the supercell's settings. These values leave out spin–orbit coupling, which narrows the ground state's gap by 0.28 eV. Unless it is said below, a deep level stays put while those edges move, so its depth changes by that edge's shift.", "At a charge of +2, it has 4 Te at 2.92 to 2.96 Å, where Zn had 4 Te at 2.63 Å. At a charge of +1, with one unpaired electron and 80% of the atoms' spin on two Te, it has 4 Te at 2.84 to 3.27 Å, where Zn had 4 Te at 2.63 Å, and lies 0.5 Å off the site. At a charge of 0, it has 3 Te at 2.81 to 2.94 Å, where Zn had 4 Te at 2.63 Å (of which 1 Te is now 3.57 Å away), and lies 0.9 Å off the site. At a charge of −1, with one unpaired electron and 78% of the atoms' spin on two Te, it has 3 Te at 2.77 to 3.20 Å and 1 Zn at 2.78 Å, where Zn had 4 Te at 2.63 Å (of which 1 Te is now 3.61 Å away), and lies 1.3 Å off the site, and one Te atom has moved 1.0 Å away from the defect's site. At a charge of −2, it has 2 Zn at 2.67 to 2.77 Å and 2 Te at 2.75 to 3.15 Å, where Zn had 4 Te at 2.63 Å (of which 2 Te are now 3.67 Å away), and lies 1.7 Å off the site, and one Te atom has moved 1.4 Å away from the defect's site, and two Te have formed a bond of 3.13 Å.", "These energies put the crystal 12 meV per atom above its competing phases of other formulas, which is within the functional's error, so it is taken as level with them, which narrows the chemical potentials' range or fixes them.", "At a charge of −1 the defect can capture a hole from the valence-band top, which frees 1.47 eV. The atoms then move, by 13.0 amu^½ Å in mass-weighted distance, and give 0.79 eV to phonons, so the emission peaks at 0.68 eV. Of that relaxation, 0.05 eV is the correction for the cell's size, mostly for the ions' polarisation beyond it. The motion and its forces are only those within the cell. By the forces that set off that motion, the phonons' mean energy is 12 meV, and so the Huang–Rhys factor is 66. That makes the band 0.23 eV wide at half its height in the cold, and 0.48 eV at 300 K. The two states' parabolas cross 0.15 eV up, which is the classical barrier to capture without light. Any error in HSE06's gap passes into these energies. Stiff modes rule the phonons' mean energy, so the Huang–Rhys factor is a lower bound. In our tests in GaN, this method's emission peaks were 0.15 to 0.9 eV too low.", "That near the valence-band top, and at so high a charge, (+2/+1) may not lie in the gap at all, given the error of the correction for the cell's size.", "With the Fermi level at the valence-band top, the formation energy is 3.59 eV at a charge of +4. By these runs that charge is never stable, and in a larger cell the defect may not keep it.", "With the Fermi level less than 0.26 eV below the conduction-band bottom its energy is below zero, so it would form until it had pushed the Fermi level back.", "At a charge of +3, where it isn't stable, the last carriers may be the band's own, which only so small a cell holds near the defect. The size correction reaches 2.0 eV, so the energy at a charge of +3 is less sure. The level (+2/+1) lies inside r²SCAN's own valence band, and would leave the gap if it moved with that edge to HSE06's. The charge −1 is stable by only 0.01 eV, which is within this method's error, so it may not be stable at all. Only the nearest neighbours are listed, so longer bonds may be left out. HSE06 often makes so wide a gap too narrow, by a few tenths of an eV or, in the widest, by over 2 eV, so levels may lie further from one edge or both than is given, and one just inside the true gap may be missed. The edges' error also passes into the formation energies of charged states, and of those with a shallow or localised carrier."], "on_the_method": {"known_error": "This sort of defect wasn't checked systematically, but donors' levels deeper than 0.1 eV were 0.4 eV from measured ones on average, and anion vacancies' 0.6 eV; formation energies were 0.5 eV off for Schottky and Frenkel pairs, nearly all in halides, and a like calculation of neutral oxygen vacancies was 0.8 eV off."}}, "run_times": {"this_property": ["Our DFT code, r²SCAN single point, 2 runs (8 atoms): 6 s (54 k-points) and 8 s (256 k-points) on 4 vCPUs (AMD EPYC).", "Our DFT code, r²SCAN single point with band energies, 2 runs (8 atoms, 54 k-points): 5 s (bands at 4 k-points) and 8 s (bands at 19 k-points) on 4 vCPUs (AMD EPYC).", "Our DFT code, HSE06 single point (8 atoms, 54 k-points): 18 s on 16 vCPUs (AMD EPYC).", "Our DFT code, r²SCAN single point with band energies (8 atoms, 5×5×5 k-mesh, bands at 4 k-points): 9 s on 4 vCPUs (AMD EPYC).", "Our DFT code, r²SCAN DFPT Γ-point phonons, permittivity and Born charges with their ground state (8 atoms, 5×5×5 k-mesh, further k-points of its own for the field's response): 93 s on 4 vCPUs (Intel Xeon Platinum 8124M).", "pydefect, finite-size charge corrections, 28 runs: 2 to 4 s each on 4 vCPUs, summing to 62 s.", "Its runs, timed or not, include those on the perfect crystal, and any on an element, but not those behind its hull of competing phases."]}}